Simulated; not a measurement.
{"formula": "AgCuS", "space_group": "Pnma", "property": "point defect", "of": {"defect": "Mg on Cu's site"}, "method": {"name": "r²SCAN supercell at one k-point, searched from several starting structures in PBEsol, corrected for its size, and set against HSE06's band edges", "program": "VASP 6.6.1, with our DFT code for the band edges and the permittivity, and pydefect 0.10.1 for the correction"}, "notes": ["Charges from +1 to −1 were calculated, in a supercell of 48 atoms whose images lie 10.3 Å apart. There, at one mean-value k-point, away from Γ, VASP relaxed twelve defect structures with PBEsol, and then, with r²SCAN, the best at each charge that the defect held. A relaxation stops, often at its first step in the second functional, once it is predicted to gain under 4 meV more in the first or 8 meV in the second, and that gain is counted. One that runs out of steps may have up to 50 meV left. The size correction (after Kumagai and Oba) uses a static permittivity of 12 to 22 by axis. Of two sites it is on the one that is lowest at a charge of +1, by 0.00 eV in PBEsol. Its other charges were started only there, and on another site its levels may differ.", "Aligned by the mean electrostatic potential, HSE06's valence-band top lies 0.68 eV below r²SCAN's, and its conduction-band bottom 0.12 eV below r²SCAN's, whose gap is 0.66 eV with the supercell's settings. Unless it is said below, a deep level stays put while those edges move, so its depth changes by that edge's shift.", "This Mg has its usual valence at a charge of +1, so at −1 the last electrons may be trapped on the host's atoms beside it, or lie in its own 3s shell. Only the nearest neighbours are listed, so longer bonds may be left out.", "The remaining notes are on the crystal's structure and ground state.", "A measured crystal that otherwise matches it is reported with a distortion to a lower symmetry, which the calculated one lacks.", "r²SCAN puts Cu's and Ag's filled d levels too high, so such a compound's gap is typically 0.6 to 1.1 eV too narrow, and can close."], "caution": "Some of these results are doubtful; see the notes after them.", "values": {"host_band_gap_eV": 1.22, "stable_charges": [1, -1], "further_charges_may_be_stable": true, "transition_levels": [{"charges": "+1/-1", "above_valence_band_eV": 1.07, "below_conduction_band_eV": 0.15}], "formation_energy_with_fermi_level_at_valence_band_top_eV": {"+1": 0.94, "-1": 3.08}, "formation_energy_with_fermi_level_in_mid_gap_eV": 1.55, "growth_for_these_energies": {"favours_the_defect": "most", "chemical_potentials_from_elements_at_0_K_eV": {"Mg": -2.93, "Cu": -0.17}, "in_equilibrium_with": ["the phases into which the crystal would decompose, in its place", "solid CuS from our own calculations", "solid MgS from the Materials Project"]}}, "structure": {"cell": {"a": 8.156, "b": 3.98, "c": 6.577}, "sites": [["Ag", "4c", 0.0127, 0.25, 0.1787], ["Cu", "4c", 0.24, 0.25, 0.8015], ["S", "4c", 0.2268, 0.25, 0.4519]], "relaxed_in": "r²SCAN", "starting_structure": "a measured one from the Crystallography Open Database"}, "ground_state": {"method": "r²SCAN", "program": "our DFT code", "energy_above_hull_meV_per_atom": 17, "magnetic_order": "none"}, "notes_on_the_results": {"notes": ["The level (+1/−1) takes more than one electron at once, but there the charge 0 lies 0.06 eV higher by a hydrogen-like estimate, so near that a negative U isn't shown.", "At a charge of +1, it has 3 S at 2.36 Å, where Cu had 3 S at 2.24 to 2.30 Å, and lies 0.4 Å off the site. At a charge of −1, it has 3 S at 2.46 Å, 3 Ag at 2.77 to 2.97 Å and 1 Cu at 2.81 Å, where Cu had 3 S at 2.24 to 2.30 Å and 2 Ag at 2.95 Å, and lies 0.8 Å off the site, and one S atom has moved 0.8 Å off its site.", "These energies put the crystal 17 meV per atom above its competing phases of other formulas, which is within the functional's error, so it is taken as level with them, which narrows the chemical potentials' range or fixes them.", "At a charge of −1 at least one starting structure didn't settle, or rearranged the whole cell, and is left out.", "The remaining notes are on the crystal's structure and ground state.", "The crystal's relaxation began in space group Pmc2_1 with 12 atoms in the primitive cell, and ended within 0.03 Å of the higher symmetry of space group Pnma."], "on_the_method": {"known_error": "Twenty donors' levels were 0.15 eV from measured ones on average, but the seven deeper than 0.1 eV were 0.4 off and the worst 1.4; formation energies were 0.5 eV off for Schottky and Frenkel pairs, nearly all in halides, and a like calculation of neutral oxygen vacancies was 0.8 eV off."}}, "run_times": {"this_property": ["Our DFT code, r²SCAN single point, 2 runs (12 atoms): 11 s (54 k-points) and 27 s (200 k-points) on 4 vCPUs (AMD EPYC).", "Our DFT code, HSE06 single point with band energies (12 atoms, 72 k-points, bands at 2 k-points): 1.9 min on 16 vCPUs (AMD EPYC).", "Our DFT code, r²SCAN single point with band energies (12 atoms, 108 k-points, bands at 4 k-points): 17 s on 4 vCPUs (AMD EPYC).", "Our DFT code, r²SCAN DFPT Γ-point phonons, permittivity and Born charges with their ground state (12 atoms, 200 k-points, further k-points of its own for the field's response): 2.9 min on 16 vCPUs (AMD EPYC).", "pydefect, finite-size charge corrections, 11 runs: 2 to 3 s each on 4 vCPUs (AMD EPYC), summing to 25 s.", "Its runs, timed or not, include those on the perfect crystal, and any on an element, but not those behind its hull of competing phases."]}}